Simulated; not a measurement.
{"formula": "Cs2Rb3IrO6", "space_group": "C2/m", "property": "relaxed structure and formation energy", "method": {"name": "r²SCAN", "program": "Our DFT code, and our DFT code for spin–orbit coupling, in r²SCAN's locally collinear form", "known_error": "On oxides and halides in our tests, it missed measured formation enthalpies by 0.07 eV per atom and volumes by 1% on average. Its competing phases and elements may have used any of our builds. Put on one zero, their energies agreed within 0.13 meV per atom in nine of ten, but about one magnetic run in fifty ended in another state."}, "notes": ["A learned potential took the relaxation's first steps, and DFT finished it. No distortion of lower symmetry was looked for, except any that an order of spins or orbitals brings, so the crystal may be unstable against one.", "The hull is built from a list of measured and predicted phases of these elements, in the same method. Most of those were relaxed by a learned potential and then loosely by DFT, which in a few left the potential's cell as it was.", "In our tests the cohesive energies of 22 transition metals missed by 0.4 eV per atom on average, and a compound carries its elements' errors in proportion.", "The states at the Fermi level are averaged over about 0.1 eV.", "A label such as Rb1 counts that element's sites, in the structure's order.", "The formation energy is relative to bcc Cs, bcc Rb, fcc Ir and O₂ molecules.", "Our list of phases has no other structure of this formula, so none was compared.", "Without a U, r²SCAN can turn an insulating oxide or halide with moments into a metal.", "The magnetic orders were compared without spin–orbit coupling, which is strong on Ir, and can change which is lowest.", "r²SCAN can give a metal moments that are too large, or that the real one lacks, and can choose the wrong order."], "caution": "Some of these results are doubtful; see the notes after them.", "structure": {"cell": {"a": 6.937, "b": 11.86, "c": 6.475, "beta": 112.48}, "sites": [["Cs", "4g", 0, 0.169, 0], ["Rb", "2c", 0, 0, 0.5], ["Rb", "4h", 0, 0.3418, 0.5], ["Ir", "2b", 0, 0.5, 0], ["O", "4i", 0.3316, 0, 0.1799], ["O", "8j", 0.1763, 0.3859, 0.1899]], "relaxed_in": "r²SCAN", "before_relaxation": {"source": "a calculated one from the Alexandria database", "space_group": "C2/m", "cell": {"a": 6.968, "b": 12.149, "c": 6.558, "beta": 111.42}, "sites": [["Cs", "4g", 0, 0.1691, 0], ["Rb", "2c", 0, 0, 0.5], ["Rb", "4h", 0, 0.3473, 0.5], ["Ir", "2b", 0, 0.5, 0], ["O", "4i", 0.3288, 0, 0.1795], ["O", "8j", 0.1761, 0.3865, 0.1892]]}}, "values": {"formation_energy_eV_per_atom": -1.267, "energy_above_hull_meV_per_atom": 23, "cohesive_energy_eV_per_atom": 3.58, "band_gap_eV": 0.0, "states_at_fermi_level_per_eV_per_atom": 0.54, "unenhanced_sommerfeld_coefficient_mJ_per_K2_per_mol_of_atoms": 1.26, "density_g_per_cm3": 5.47, "volume_Å3_per_atom": 20.51, "magnetic_order": "ferromagnetic", "kind_of_order_is_decided_in_this_method": false, "net_moment_μB_per_formula_unit": 2.0, "formation_energy_with_spin_orbit_eV_per_atom": -1.278, "band_gap_with_spin_orbit_eV": 0.0, "states_at_fermi_level_with_spin_orbit_per_eV_per_atom": 0.27, "dimensions_of_bonding": 3, "is_polar": false, "nearest_neighbours_Å": {"Ir–O": 1.92, "Rb–O": 2.71, "Cs–O": 2.91}, "neighbours": {"Cs": "6 O (2 at 2.91, 2 at 2.94 and 2 at 3.01 Å)", "Rb1": "6 O (4 at 2.73 and 2 at 3.64 Å) [2 more O at 4.11 Å]", "Rb2": "6 O (2 at 2.71, 2 at 2.77 and 2 at 3.59 Å) [4 more O at 4.19 to 4.22 Å]", "Ir": "6 O (4 at 1.92 and 2 at 1.94 Å) [IrO₆ octahedron]", "O1": "1 Ir at 1.94 Å, 3 Rb (2 at 2.71 and 1 at 3.64 Å) and 2 Cs at 2.94 Å", "O2": "1 Ir at 1.92 Å, 3 Rb (1 at 2.73, 1 at 2.77 and 1 at 3.59 Å) and 2 Cs at 2.91 and 3.01 Å"}, "shortest_distances_of_other_pairs_Å": {"Rb–Ir": 3.73, "Cs–Rb": 3.73, "Rb–Rb": 3.75, "Cs–Ir": 3.93, "Cs–Cs": 3.97}, "lowest_mixture_of_other_formulas": [{"formula": "Rb3IrO4", "space_group": "I4/mmm", "share_of_atoms": 0.667, "formation_energy_eV_per_atom": -1.363, "structure_is_from": "Alexandria"}, {"formula": "Cs2O2", "space_group": "Immm", "share_of_atoms": 0.333, "formation_energy_eV_per_atom": -1.144, "structure_is_from": "the Materials Project"}], "energy_above_that_mixture_meV_per_atom": 23}, "notes_on_the_results": {"notes": ["The values with spin–orbit coupling rest on a further run, with no atom moved and the spins started along c. All the others leave it out. In our tests on six compounds, our DFT code and VASP differed by 0.01 eV per atom on average in the coupling's effect on the formation energy. The states vary steeply with energy near the Fermi level, so their average can be far from the density at that level itself.", "The magnetic order is undecided, since the lowest states are too close to rank with confidence.", "Spin–orbit coupling's change in the states at the Fermi level is so large that it may come from a sharp peak in the density of states, and is then unreliable.", "The spins' common axis was held where it started, and another may be lower in energy.", "With spin–orbit coupling, Ir's spin density can point many ways within each atom, and r²SCAN has no unique form for that. The run with it takes the locally collinear form, which follows the spin's direction at each point. The gap and Ir's spin can depend strongly on that choice, and on the code. The projected form, which is our DFT code's default and takes only the spin along one axis, tends to give narrower gaps, and the multicollinear form wider ones. None is known to be the most accurate. We haven't tested this form's energies or densities of states against another code."]}, "run_times": {"relaxation_and_ground_state": ["The learned potential PET-MAD, first guess at the structure, which DFT may not use (12 atoms): 16 s on 4 vCPUs (AMD EPYC).", "Our DFT code, r²SCAN single point, 4 runs (12 atoms): from 11 s (80 k-points, light settings) to 29 s (80 k-points, spin-polarised, light settings) on 4 vCPUs (Intel Xeon), summing to 77 s.", "Our DFT code, r²SCAN single point, 13 runs (spin-polarised): from 6 s (24 atoms, 40 k-points, light settings) to 69 s (24 atoms, 256 k-points) on 16 vCPUs, summing to 6.0 min.", "Our DFT code, r²SCAN relaxation, 3 runs (spin-polarised): from 35 s (24 atoms, 96 k-points, 5 steps) to 65 s (24 atoms, 90 k-points, 5 steps) on 16 vCPUs (Intel Xeon), summing to 2.4 min.", "Our DFT code, r²SCAN single point with band energies, 2 runs (12 atoms, 8×8×8 k-mesh, spin-polarised): 49 s (bands at 27 k-points) and 82 s (bands at 272 k-points) on 16 vCPUs (Intel Xeon).", "Our DFT code, r²SCAN single point (12 atoms, 80 k-points, with the density of states on a finer mesh, spin-polarised): 2.3 min on 4 vCPUs (Intel Xeon).", "Our DFT code, r²SCAN+SOC single point (12 atoms, 80 k-points, with the density of states on a finer mesh): 25 min on 4 vCPUs (Intel Xeon).", "Together these used 4.7 vCPU-hours."]}}